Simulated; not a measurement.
{"material": "amorphous Mo₆₀B₄₀", "nominal_atomic_percent": {"B": 40.0, "Mo": 60.0}, "how_its_cells_were_made": "The learned potential PET-MAD-S 1.6 cooled 6 melts of about 100 atoms (starting temperature 3600 to 3900 K) at 98 to 110 K/ps, with its pressure corrected to DFT's, to 45% of their starting temperature, and then to 300 K in a few ps. VASP, in r²SCAN at one k-point, without spin, then relaxed each glass's atoms and volume at 0 K. So fast a quench leaves more disorder than a real glass has, and the composition may really crystallise or unmix.", "cell": "Number 3 of 6. One cell's values scatter about the glass's.", "atoms_in_the_cell": {"B": 40, "Mo": 60}, "structure": {"method": "A learned potential's quench, relaxed in r²SCAN by VASP.", "cubic_cell_side_angstrom": 10.591, "positions_angstrom": {"B": [[4.87, 9.51, 1.96], [3.23, 6.65, 5.13], [6.88, 4.24, 4.03], [5.59, 0.49, 9.63], [8.93, 4.04, 7.93], [1.69, 2.08, 5.95], [6.39, 0.97, 5.4], [7.89, 2.65, 8.82], [6.44, 5.26, 5.56], [2.76, 8.4, 4.8], [8.48, 5.87, 8.42], [7.31, 5.65, 1.45], [2.77, 9.55, 9.36], [2.38, 1.3, 1.55], [4.11, 3.16, 0.83], [5.52, 6.12, 2.0], [3.1, 9.7, 5.92], [1.9, 5.82, 6.13], [8.73, 6.4, 2.25], [5.1, 1.29, 4.08], [4.37, 3.71, 7.6], [8.84, 0.11, 2.3], [5.02, 6.69, 0.45], [9.43, 1.62, 2.94], [1.98, 7.34, 0.84], [1.41, 7.13, 5.13], [0.37, 8.31, 1.12], [5.68, 7.94, 7.51], [10.5, 4.19, 4.15], [6.57, 8.94, 8.59], [7.42, 8.82, 10.13], [7.64, 8.39, 4.8], [6.9, 2.12, 1.5], [0.43, 1.81, 7.09], [9.09, 8.56, 5.99], [0.37, 8.76, 7.41], [1.76, 1.39, 4.27], [1.81, 5.93, 10.36], [1.41, 3.25, 4.46], [10.18, 3.78, 0.55]], "Mo": [[1.78, 0.02, 7.65], [4.64, 4.58, 9.7], [9.19, 8.53, 2.77], [4.06, 7.69, 2.86], [6.18, 2.5, 10.21], [6.69, 7.89, 1.46], [2.39, 2.56, 8.15], [1.03, 0.57, 10.31], [3.34, 5.38, 1.44], [3.56, 1.23, 9.99], [8.97, 1.85, 0.84], [3.72, 1.25, 5.84], [8.17, 2.05, 6.65], [5.0, 9.11, 10.37], [8.85, 7.07, 0.13], [4.97, 8.23, 5.42], [7.08, 9.76, 6.57], [7.78, 0.36, 9.05], [9.75, 10.58, 7.26], [10.14, 2.41, 9.01], [7.1, 6.49, 3.74], [0.68, 2.85, 2.36], [1.88, 5.32, 3.76], [6.99, 10.5, 1.15], [2.43, 7.86, 7.06], [8.84, 8.33, 8.43], [8.12, 4.4, 10.29], [5.7, 1.64, 7.71], [1.9, 3.53, 0.11], [3.27, 10.33, 3.67], [6.44, 6.78, 9.29], [10.51, 5.17, 9.3], [0.64, 9.34, 5.16], [2.64, 9.56, 1.04], [4.72, 5.33, 4.06], [6.19, 9.86, 3.72], [8.69, 10.51, 4.61], [10.27, 1.89, 4.93], [5.64, 3.19, 5.52], [6.67, 4.36, 7.79], [0.84, 8.12, 9.53], [4.69, 5.92, 6.95], [3.34, 2.85, 3.14], [0.36, 3.98, 6.57], [7.29, 1.96, 3.53], [3.08, 3.93, 5.78], [9.49, 9.79, 0.2], [2.32, 5.21, 8.23], [0.5, 0.1, 2.63], [7.51, 6.91, 6.55], [8.78, 4.17, 2.66], [3.51, 7.25, 9.54], [1.43, 7.94, 3.02], [0.3, 5.86, 1.45], [5.87, 3.98, 2.06], [8.56, 4.45, 5.47], [10.4, 6.62, 6.96], [9.94, 6.43, 4.29], [4.48, 9.87, 7.82], [4.83, 1.16, 1.81]]}}, "density": {"method": "The volume that VASP's r²SCAN gave after the learned potential's quench.", "known_error": "Against 31 measured amorphous metals it was 3% high on average, and its root-mean-square error in a change was 9%.", "g_per_cm3": 8.65}, "resistivity": {"method": "Calculated by the Kubo–Greenwood formula, in r²SCAN without spin, by our plane-wave PAW DFT code, at 500 eV on a shifted 3×3×3 mesh. The formula's delta function is broadened to a half-width of 0.1 eV at 1/e of its height. The conductivity is averaged over the axes. The structure is VASP's relaxed one, with no thermal motion, so the temperature enters only by the Fermi function. Spin–orbit coupling, localisation beyond the cell, and a real sample's impurities, voids and surfaces are left out.", "known_error": "It narrowly missed our bar on 93 measured amorphous metals with under 40% of Mn, Fe and Co. It was about 10% low on average, and the root-mean-square error of the logarithm was 26% (32% among films), against 53% for one constant. By a split made afterwards, the 71 that are based on transition metals give 21% against 28%, with 83% of clearly different pairs in the right order, where our bar is 85%. All ten that measure over 300 µΩ cm came out at 0.4 to 0.7 of that. Only one of the 93 held nitrogen, and none was a boride or phosphide of an early transition metal.", "cautions": ["Some of these results are doubtful; see the notes after them."], "at_300_k_microohm_cm": 167.0, "at_other_broadenings_microohm_cm": {"0.05 eV": 214.0, "0.2 eV": 150.0, "0.4 eV": 135.0}, "notes_on_the_results": {"cautions": ["In this cell, the program found no broadening at which the conductivity is level at 300 K.", "Halving or doubling the broadening changes it by over a fifth, so it isn't converged.", "Among the checked alloys that were calculated at 100 to 200 µΩ cm, one constant did as well as this method (22%), so a small difference from another such alloy may not be real."]}}, "density_of_states": {"method": "Our sums over the same levels, in r²SCAN without spin, by our plane-wave PAW DFT code, each broadened by exp(−x²/s²) with s = 0.15 eV, and counting both spins.", "known_error": "It wasn't checked against measurements. A measured Sommerfeld coefficient is larger than the bare one, by the electrons' coupling to vibrations and spins.", "at_the_fermi_level_per_ev_and_atom": 0.46}, "run_times": ["r²SCAN ground state and Kubo–Greenwood sums in our DFT code (100 atoms): 116 s on 16 vCPUs (AMD EPYC)."]}